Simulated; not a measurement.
{"formula": "Y3GaO6", "space_group": "Cmc2_1", "property": "Raman spectrum", "method": {"name": "harmonic modes at Γ, from force constants, Born charges and Raman tensors by perturbation theory in r²SCAN, with Placzek's formula for a powder's areas at 532 nm and 300 K, off resonance", "program": "The DFT code, with our own scripts for the modes, their symmetries and their areas", "known_error": "In our tests on 40 insulators, half of 110 measured Raman lines were met within 1.4%, and nine in ten within 7%; the line of largest area was the one that is measured strongest in 8 of 10 crystals (whose spectra we took from memory), and no efficiency was set against a measured one."}, "notes": ["Strongest means of largest area. Widths aren't calculated, and a narrow line may stand taller.", "Stability away from Γ wasn't calculated.", "The remaining notes are on the crystal's structure and ground state.", "The gap in r²SCAN is typically 20 to 30% too narrow, by our tests."], "structure": {"cell": {"a": 8.845, "b": 11.095, "c": 5.403}, "sites": [["Y", "4a", 0, 0.1023, 0], ["Y", "8b", 0.1933, 0.3946, 0.0467], ["Ga", "4a", 0, 0.3068, 0.5786], ["O", "4a", 0, 0.2849, 0.2421], ["O", "4a", 0, 0.4601, 0.7219], ["O", "8b", 0.1575, 0.2361, 0.7565], ["O", "8b", 0.1604, 0.0167, 0.2742]], "relaxed_in": "r²SCAN", "starting_structure": "a calculated one from the Materials Project"}, "values": {"lines_allowed_by_symmetry": 57, "strongest_line_cm-1": 648, "strongest_line_percent_of_area": 16, "strongest_line_efficiency_1e-9_per_cm_per_sr": 42, "total_efficiency_1e-9_per_cm_per_sr": 260, "lines": [{"frequency_cm-1": 93, "symmetry": "A2", "area_percent_of_strongest": 2, "kinetic_energy_and_motion": "Y 63%, Ga 26%"}, {"frequency_cm-1": 141, "symmetry": "A1", "area_percent_of_strongest": 24, "kinetic_energy_and_motion": "Ga 58%, Y 28%; shifts GaO₄ groups"}, {"frequency_cm-1": 248, "symmetry": "A2", "area_percent_of_strongest": 24, "kinetic_energy_and_motion": "O 83%; turns GaO₄ groups"}, {"frequency_cm-1": 351, "symmetry": "B2", "area_percent_of_strongest": 33, "kinetic_energy_and_motion": "O 90%; bends GaO₄ groups"}, {"frequency_cm-1": 365, "symmetry": "A1", "area_percent_of_strongest": 31, "kinetic_energy_and_motion": "O 86%; bends GaO₄ groups"}, {"frequency_cm-1": 424, "symmetry": "B1", "area_percent_of_strongest": 48, "kinetic_energy_and_motion": "O 95%; stretches Y–O"}, {"frequency_cm-1": 449, "symmetry": "B2", "area_percent_of_strongest": 30, "kinetic_energy_and_motion": "O 88%; stretches Y–O"}, {"frequency_cm-1": 565, "symmetry": "A2", "area_percent_of_strongest": 55, "kinetic_energy_and_motion": "O 94%; stretches Y–O"}, {"frequency_cm-1": 648, "symmetry": "A1", "area_percent_of_strongest": 100, "kinetic_energy_and_motion": "O 97%; stretches Ga–O"}, {"frequency_cm-1": 676, "symmetry": "B2", "area_percent_of_strongest": 2, "kinetic_energy_and_motion": "O 94%; stretches Ga–O"}], "other_lines_cm-1": [130, 140, 147, 147, 154, 165, 170, 171, 172, 181, 182, 183, 203, 207, 232, 240, 248, 248, 277, 292, 293, 303, 308, 317], "optical_modes_by_where_symmetry_allows_them": {"Raman": "13A2", "Raman and infrared": "16A1 + 12B1 + 16B2"}, "mean_electronic_permittivity": 3.84}, "ground_state": {"method": "r²SCAN", "program": "dft", "energy_above_hull_meV_per_atom": 1, "magnetic_order": "none"}, "notes_on_the_results": {"notes": ["Of the 57 lines, 10 are described in full, and 23 of the highest aren't listed at all. What is described has about 56% of the area, and takes in the 8 strongest.", "Polar modes are given at their transverse frequencies, with only the Raman area that is scattered near those. Their longitudinal and oblique waves scatter at other frequencies, up to 693 cm⁻¹, and are left out of the lines, the total and the shares."]}, "run_times": {"this_property": ["r²SCAN DFPT Γ-point phonons, permittivity and Born charges with their ground state (20 atoms, 48 k-points, 96-point k-mesh for the field's response in a reduced basis): 5.2 min on 16 vCPUs (AMD EPYC).", "r²SCAN DFPT Raman tensors and χ⁽²⁾ with their ground state (20 atoms, 3×3×3 k-mesh, 96-point k-mesh for the field's response in a reduced basis): 12 min on 16 vCPUs (Intel Xeon).", "Together these used 4.6 vCPU-hours."]}}